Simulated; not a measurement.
{"case": "Cu as an interstitial at the interface of Ge on Si₀.₂₅Ge₀.₇₅(001)", "method": "The results below are calculated by density functional theory, and not measured. Each follows the name of its functional. The learned potential PET-MAD relaxed 143 starting structures. From its lowest, the roomiest holes, forms found in other regions and displacements of the best, r²SCAN in our DFT code (PAW, 500 eV, Gaussian smearing of 0.1 eV) relaxed 48 to 0.02 eV/Å on a shifted 3×3 k-mesh, and gave the listed sites' values on 7×7. The cell keeps the clean superlattice's size. HSE06, also in our DFT code, ran on the whole cell at r²SCAN's structures. Its value is its difference from r²SCAN on 2×2, added to r²SCAN's. Taking that on 2×2 with another shift instead moves the energies and shifts that are given by up to 0.08 eV. For 1 of HSE06's sites our DFT code warned that a state with a gap or unpaired electrons might lie lower, which wasn't pursued. Band edges are the bulk crystal's in the same functional, placed in the cell by the potential at its atoms. For the lower density, only each region's lowest site, and any undistorted rival of a distorted one, were relaxed again by r²SCAN in a wider cell, with spin where they had it and values on 4×4. The meshes leave a change of under about 0.03 eV between the densities unresolved. A site has spin only where a moment is given. Nothing has spin–orbit coupling.", "check_against_measurements": "Eight partition energies, of B, P and As between Si or Ge and SiGe and of Be and Zn at junctions on GaAs and InP, were compared with values worked out from measured concentrations, after scaling to the measured alloy where that differed. r²SCAN had the preferred side right in all eight and missed them by 0.05 eV (root mean square), and HSE06 by 0.07 eV, against 0.12 eV for guessing no preference. Arsenic was tested only against Ge, and the values on Si are means over two ordered alloys, of which that with 25% Ge gave P no preference. No measurement tested the segregation energies to the interface itself, the shifts, the offsets, any interstitial, any other dopant or host, or any other sort of junction.", "numerical_checks": "In 13 cases at such junctions, r²SCAN single points in VASP came within 0.02 eV of our DFT code's for one segregation energy each and any shift, and a finer k-mesh moved those by up to 0.02 eV. A longer search found no lower site for that energy. In eight more, with Li, Na, Cu, Br, Tl, Pb, Sc and Cd, r²SCAN in VASP came within 0.03 eV.", "limits": "This is one ordered interface at 0 K, with one dopant atom in each cell. It has no steps, dislocations, vacancies, clusters or second phases, which can dominate a real sample, and nothing tests whether so much of the dopant would dissolve.", "interface": "Calculated figures here are r²SCAN's, unless another method is named. The cell is a coherent (001) superlattice of 28 Å of Si₀.₂₅Ge₀.₇₅ and 29 Å of Ge, in the diamond structure, at r²SCAN's lattice constant of Si₀.₂₅Ge₀.₇₅ (a = 5.610 Å). The Ge is compressed by 1.2% in the plane. The Si₀.₂₅Ge₀.₇₅ is an ordered stand-in for the random alloy, in which every atom has one Si and three Ge neighbours. Its planes come in pairs, alternately of pure Ge and half Si, and it ends at both faces in one plane of pure Ge. The atoms and the period were relaxed in r²SCAN from the ideal lattice's sites. No intermixed or stepped interface was tried, and there are no dislocations.", "definitions": "The segregation energy is that of the cell with Cu on the lowest site found at the interface, less that with it on the lowest found in one side's interior, both as an interstitial. It is negative where the dopant prefers the interface, which reaches from about 2.8 Å under the boundary to 2.9 Å over it. The boundary is the height at which Si₀.₂₅Ge₀.₇₅, below, meets Ge. The energies in sites count from that lowest site at the interface. Every cell is neutral and has one dopant, so in an interior too the dopants form a sheet. Its carriers can pass to the other side, 1 to 2 nm away, so that reference isn't a bulk crystal's at a set Fermi level. The shift is the rise that the dopant gives to the bands of Ge against those of Si₀.₂₅Ge₀.₇₅, from the electrostatic potential at each side's deep atoms, followed along its slope to the boundary. Only one of the cell's two interfaces is doped. An offset is the edge of Ge less that of Si₀.₂₅Ge₀.₇₅. Cu was also tried in place of Ge or Si, with DFT only where the potential put that near the lowest. Sites that replace different atoms are compared at the chemical potentials that the crystals SiGe₃ and Ge set.", "warnings": ["The alloy is one ordered arrangement. In r²SCAN two such alloys on Si departed from a steady trend with Ge by about 0.1 eV in the conduction offset and 0.06 eV in donors' energies, so smaller values needn't have a random alloy's sign.", "Some of these results are doubtful; see the notes after them."], "dopant_density_in_1e14_per_cm2": 1.59, "segregation_energy_eV": {"from the interior of Si₀.₂₅Ge₀.₇₅": {"r2SCAN": 0.01, "HSE06": 0.01}, "from the interior of Ge": {"r2SCAN": -0.16, "HSE06": -0.1}}, "band_offset_shift_eV": {"r2SCAN": null, "HSE06": null}, "lowest_site_at_the_interface": {"relaxed_in": "r2SCAN", "place": "the interface", "sort": "as an interstitial", "height_over_the_boundary_A": -2.2, "neighbours": "2 Si at 2.36 to 2.60 Å and 6 Ge at 2.47 to 2.85 Å"}, "partition_energy_eV": {"inside Ge less inside Si₀.₂₅Ge₀.₇₅": {"r2SCAN": 0.18, "HSE06": 0.11}}, "band_offsets_eV": {"r2SCAN": {"clean": {"valence": 0.2, "conduction": 0.07}}, "HSE06": {"clean": {"valence": 0.21, "conduction": 0.06}}}, "at_a_lower_density_in_r2SCAN": {"dopant_density_in_1e14_per_cm2": 0.79, "segregation_energy_eV": {"from the interior of Si₀.₂₅Ge₀.₇₅": 0.02, "from the interior of Ge": -0.13}, "band_offset_shift_eV": null, "neighbours_at_the_interface": "2 Si at 2.37 to 2.63 Å and 7 Ge at 2.49 to 2.90 Å"}, "over_all_sorts_of_site_in_r2SCAN": {"lowest_sort": {"at the interface": "in place of Ge", "inside Si₀.₂₅Ge₀.₇₅": "in place of Si", "inside Ge": "in place of Ge"}, "segregation_energy_eV": {"from the interior of Si₀.₂₅Ge₀.₇₅": -0.13, "from the interior of Ge": 0.04}, "band_offset_shift_eV": null}, "sites": [{"relaxed_in": "r2SCAN", "place": "the interior of Si₀.₂₅Ge₀.₇₅", "sort": "in place of Ge", "height_over_the_boundary_A": -16.1, "neighbours": "1 Si at 2.30 Å and 3 Ge at 2.38 to 2.39 Å", "replaces_atom": 33, "counts_as_the_interface": false, "energy_eV": {"r2SCAN": -0.35}}, {"relaxed_in": "r2SCAN", "place": "the interior of Si₀.₂₅Ge₀.₇₅", "sort": "in place of Si", "height_over_the_boundary_A": -14.7, "neighbours": "1 Si at 2.30 Å and 3 Ge at 2.38 to 2.39 Å", "replaces_atom": 37, "counts_as_the_interface": false, "energy_eV": {"r2SCAN": -0.37}}, {"relaxed_in": "r2SCAN", "place": "the interior of Si₀.₂₅Ge₀.₇₅", "sort": "as an interstitial", "height_over_the_boundary_A": -14.7, "neighbours": "2 Si at 2.37 to 2.62 Å and 7 Ge at 2.47 to 2.92 Å", "counts_as_the_interface": false, "energy_eV": {"r2SCAN": -0.01}}, {"relaxed_in": "r2SCAN", "place": "the interior of Si₀.₂₅Ge₀.₇₅", "sort": "as an interstitial", "height_over_the_boundary_A": -13.4, "neighbours": "2 Si at 2.37 to 2.62 Å and 7 Ge at 2.47 to 2.93 Å", "counts_as_the_interface": false, "energy_eV": {"r2SCAN": -0.01, "HSE06": -0.01}}, {"relaxed_in": "r2SCAN", "place": "the interface", "sort": "as an interstitial", "height_over_the_boundary_A": -2.2, "neighbours": "2 Si at 2.36 to 2.60 Å and 6 Ge at 2.47 to 2.85 Å", "counts_as_the_interface": true, "energy_eV": {"r2SCAN": 0.0, "HSE06": 0.0}, "band_offset_shift_eV": {"r2SCAN": null, "HSE06": null}}, {"relaxed_in": "r2SCAN", "place": "the interface", "sort": "as an interstitial", "height_over_the_boundary_A": -0.9, "neighbours": "1 Si at 2.38 Å and 8 Ge at 2.49 to 2.90 Å", "counts_as_the_interface": true, "energy_eV": {"r2SCAN": 0.08}, "band_offset_shift_eV": {"r2SCAN": null}}, {"relaxed_in": "r2SCAN", "place": "the interface", "sort": "as an interstitial", "height_over_the_boundary_A": -0.8, "neighbours": "2 Si at 2.36 to 2.67 Å and 7 Ge at 2.46 to 2.90 Å", "counts_as_the_interface": true, "energy_eV": {"r2SCAN": 0.02, "HSE06": 0.01}, "band_offset_shift_eV": {"r2SCAN": null, "HSE06": null}}, {"relaxed_in": "r2SCAN", "place": "the first atomic layer of Ge", "sort": "in place of Ge", "height_over_the_boundary_A": 0.7, "neighbours": "4 Ge at 2.37 Å", "replaces_atom": 81, "counts_as_the_interface": true, "energy_eV": {"r2SCAN": -0.48}, "band_offset_shift_eV": {"r2SCAN": null}}, {"relaxed_in": "r2SCAN", "place": "the interface", "sort": "as an interstitial", "height_over_the_boundary_A": 2.1, "neighbours": "10 Ge at 2.49 to 2.94 Å", "counts_as_the_interface": true, "energy_eV": {"r2SCAN": 0.15}, "band_offset_shift_eV": {"r2SCAN": null}}, {"relaxed_in": "r2SCAN", "place": "the second atomic layer of Ge", "sort": "in place of Ge", "height_over_the_boundary_A": 2.1, "neighbours": "4 Ge at 2.36 to 2.37 Å", "replaces_atom": 87, "counts_as_the_interface": true, "energy_eV": {"r2SCAN": -0.51, "HSE06": -0.02}, "band_offset_shift_eV": {"r2SCAN": null, "HSE06": null}}, {"relaxed_in": "r2SCAN", "place": "the interior of Ge", "sort": "as an interstitial", "height_over_the_boundary_A": 13.6, "neighbours": "10 Ge at 2.50 to 2.90 Å", "counts_as_the_interface": false, "energy_eV": {"r2SCAN": 0.16, "HSE06": 0.1}}, {"relaxed_in": "r2SCAN", "place": "the interior of Ge", "sort": "in place of Ge", "height_over_the_boundary_A": 13.6, "neighbours": "4 Ge at 2.37 Å", "replaces_atom": 117, "counts_as_the_interface": false, "energy_eV": {"r2SCAN": -0.55}}, {"relaxed_in": "r2SCAN", "place": "the interior of Ge", "sort": "as an interstitial", "height_over_the_boundary_A": 15.0, "neighbours": "10 Ge at 2.50 to 2.91 Å", "counts_as_the_interface": false, "energy_eV": {"r2SCAN": 0.16}}], "change_in_an_electrons_potential_energy": {"about": "In r²SCAN, with the dopant on that lowest site: the median over the other atoms in slices of 4 Å, against the deep atoms of Si₀.₂₅Ge₀.₇₅.", "height_over_the_boundary_A": [-26, -22, -18, -14, -11, -6, -2, 2, 6, 10, 14, 18, 22, 26], "eV": [0.01, 0.01, 0.01, 0.0, -0.01, -0.07, -0.16, -0.09, -0.04, -0.03, -0.01, 0.0, 0.0, 0.01]}, "why_null": ["For r²SCAN's shift, HSE06's shift, the lower density's shift, the shift over all sorts of site and a shift in sites: the doped cell has a partly filled band or bent bands, so that the shift depends on where it's read."], "structures": {"about": "Cartesian positions in Å, both relaxed in r²SCAN. The doped one has the lowest site at the interface, and began from PET-MAD's relaxed structure. Atoms count from 1.", "cell": [[7.9337, 0.0, 0.0], [0.0, 7.9337, 0.0], [0.0, 0.0, 56.6369]], "boundary_z": 28.04, "clean": ["Ge 3.970 2.015 0.713", "Ge 0.004 5.982 0.713", "Ge 3.971 5.920 0.713", "Ge 0.004 1.953 0.713", "Si 0.030 0.001 2.122", "Si 3.997 3.967 2.122", "Ge 3.938 0.001 2.108", "Ge -0.028 3.967 2.108", "Si 1.968 0.000 3.495", "Si 5.935 3.967 3.495", "Ge 5.970 0.001 3.479", "Ge 2.004 3.967 3.479", "Ge 1.986 1.965 4.889", "Ge 5.952 5.932 4.889", "Ge 1.985 5.969 4.889", "Ge 5.952 2.003 4.889", "Ge 3.969 2.007 6.322", "Ge 0.002 5.974 6.322", "Ge 3.969 5.927 6.322", "Ge 0.002 1.960 6.322", "Si 0.023 0.000 7.724", "Si 3.990 3.967 7.724", "Ge 3.944 0.000 7.723", "Ge -0.023 3.967 7.723", "Si 1.964 0.000 9.097", "Si 5.931 3.967 9.097", "Ge 5.973 0.000 9.094", "Ge 2.006 3.967 9.094", "Ge 1.984 1.962 10.497", "Ge 5.951 5.929 10.497", "Ge 1.984 5.972 10.497", "Ge 5.950 2.005 10.497", "Ge 3.967 2.005 11.931", "Ge 0.001 5.972 11.931", "Ge 3.967 5.928 11.930", "Ge 0.000 1.961 11.930", "Si 0.020 0.000 13.332", "Si 3.988 3.967 13.331", "Ge 3.945 0.000 13.333", "Ge -0.022 3.967 13.333", "Si 1.962 0.000 14.704", "Si 5.929 3.967 14.705", "Ge 5.972 -0.001 14.704", "Ge 2.006 3.966 14.704", "Ge 1.983 1.961 16.106", "Ge 5.949 5.928 16.106", "Ge 1.982 5.972 16.105", "Ge 5.949 2.005 16.106", "Ge 3.966 2.004 17.539", "Ge -0.001 5.971 17.539", "Ge 3.966 5.928 17.539", "Ge -0.001 1.961 17.539", "Si 0.019 0.000 18.939", "Si 3.986 3.966 18.939", "Ge 3.944 -0.001 18.942", "Ge -0.023 3.966 18.942", "Si 1.960 -0.001 20.312", "Si 5.927 3.966 20.312", "Ge 5.972 -0.001 20.313", "Ge 2.005 3.966 20.313", "Ge 1.981 1.960 21.714", "Ge 5.948 5.926 21.714", "Ge 1.981 5.973 21.714", "Ge 5.948 2.006 21.714", "Ge 3.964 2.002 23.147", "Ge -0.003 5.969 23.147", "Ge 3.964 5.931 23.147", "Ge -0.003 1.964 23.147", "Si 0.015 0.000 24.541", "Si 3.982 3.966 24.541", "Ge 3.946 -0.001 24.557", "Ge -0.021 3.966 24.557", "Si 1.952 -0.001 25.914", "Si 5.919 3.966 25.914", "Ge 5.978 -0.001 25.928", "Ge 2.011 3.966 25.929", "Ge 1.978 1.952 27.324", "Ge 5.945 5.919 27.324", "Ge 1.978 5.980 27.323", "Ge 5.945 2.013 27.323", "Ge 3.962 1.975 28.755", "Ge -0.005 5.942 28.755", "Ge 3.962 5.959 28.755", "Ge -0.005 1.992 28.755", "Ge -0.013 0.000 30.176", "Ge 3.954 3.967 30.176", "Ge 3.972 0.000 30.192", "Ge 0.005 3.967 30.192", "Ge 1.976 0.000 31.605", "Ge 5.943 3.967 31.606", "Ge 5.951 0.000 31.622", "Ge 1.984 3.967 31.621", "Ge 1.980 1.980 33.043", "Ge 5.947 5.946 33.044", "Ge 1.980 5.954 33.043", "Ge 5.947 1.987 33.043", "Ge 3.964 1.982 34.473", "Ge -0.003 5.949 34.473", "Ge 3.964 5.952 34.473", "Ge -0.003 1.985 34.473", "Ge -0.004 0.001 35.902", "Ge 3.963 3.967 35.901", "Ge 3.966 0.000 35.904", "Ge -0.001 3.967 35.904", "Ge 1.981 0.000 37.332", "Ge 5.948 3.967 37.331", "Ge 5.949 0.000 37.334", "Ge 1.982 3.967 37.334", "Ge 1.982 1.983 38.762", "Ge 5.948 5.950 38.762", "Ge 1.981 5.951 38.762", "Ge 5.948 1.984 38.762", "Ge 3.965 1.984 40.192", "Ge -0.002 5.950 40.192", "Ge 3.965 5.951 40.192", "Ge -0.002 1.984 40.192", "Ge -0.001 0.000 41.621", "Ge 3.966 3.967 41.622", "Ge 3.966 0.000 41.622", "Ge -0.001 3.967 41.622", "Ge 1.983 0.001 43.051", "Ge 5.950 3.967 43.052", "Ge 5.950 0.001 43.051", "Ge 1.983 3.968 43.051", "Ge 1.983 1.985 44.481", "Ge 5.950 5.951 44.481", "Ge 1.983 5.951 44.481", "Ge 5.950 1.984 44.481", "Ge 3.966 1.984 45.911", "Ge 0.000 5.951 45.911", "Ge 3.966 5.950 45.911", "Ge 0.000 1.983 45.911", "Ge 0.001 0.000 47.342", "Ge 3.968 3.967 47.342", "Ge 3.966 0.001 47.340", "Ge 0.000 3.967 47.340", "Ge 1.985 0.001 48.772", "Ge 5.952 3.968 48.772", "Ge 5.949 0.001 48.769", "Ge 1.983 3.968 48.769", "Ge 1.984 1.986 50.200", "Ge 5.951 5.953 50.200", "Ge 1.985 5.950 50.200", "Ge 5.951 1.983 50.200", "Ge 3.968 1.988 51.630", "Ge 0.001 5.955 51.630", "Ge 3.968 5.947 51.630", "Ge 0.001 1.980 51.630", "Ge 0.006 0.001 53.068", "Ge 3.972 3.967 53.068", "Ge 3.965 0.000 53.051", "Ge -0.002 3.968 53.052", "Ge 1.995 0.001 54.497", "Ge 5.961 3.967 54.498", "Ge 5.944 0.001 54.481", "Ge 1.976 3.968 54.481", "Ge 1.987 1.993 55.918", "Ge 5.954 5.960 55.918", "Ge 1.987 5.942 55.918", "Ge 5.954 1.975 55.918"], "doped": ["Ge 4.010 2.069 0.726", "Ge 0.043 6.036 0.726", "Ge 4.010 5.975 0.726", "Ge 0.043 2.008 0.726", "Si 0.069 0.055 2.133", "Si 4.036 4.022 2.133", "Ge 3.977 0.055 2.118", "Ge 0.010 4.022 2.118", "Si 2.006 0.055 3.503", "Si 5.973 4.022 3.503", "Ge 6.009 0.055 3.487", "Ge 2.041 4.022 3.487", "Ge 2.022 2.019 4.893", "Ge 5.989 5.986 4.894", "Ge 2.022 6.024 4.894", "Ge 5.989 2.057 4.893", "Ge 4.005 2.061 6.323", "Ge 0.038 6.028 6.324", "Ge 4.005 5.981 6.324", "Ge 0.038 2.014 6.324", "Si 0.058 0.054 7.724", "Si 4.025 4.021 7.722", "Ge 3.980 0.054 7.721", "Ge 0.013 4.021 7.722", "Si 2.000 0.054 9.093", "Si 5.965 4.020 9.093", "Ge 6.007 0.054 9.090", "Ge 2.041 4.020 9.090", "Ge 2.018 2.016 10.490", "Ge 5.984 5.982 10.489", "Ge 2.019 6.025 10.489", "Ge 5.984 2.058 10.490", "Ge 4.001 2.059 11.923", "Ge 0.034 6.026 11.917", "Ge 4.001 5.981 11.921", "Ge 0.034 2.014 11.919", "Si 0.053 0.052 13.316", "Si 4.020 4.021 13.321", "Ge 3.976 0.052 13.321", "Ge 0.010 4.021 13.316", "Si 1.992 0.051 14.688", "Si 5.964 4.021 14.688", "Ge 6.006 0.051 14.686", "Ge 2.034 4.021 14.687", "Ge 2.011 2.013 16.082", "Ge 5.983 5.982 16.089", "Ge 2.011 6.025 16.089", "Ge 5.984 2.058 16.081", "Ge 3.998 2.058 17.504", "Ge 0.030 6.025 17.526", "Ge 3.996 5.980 17.516", "Ge 0.030 2.012 17.518", "Si 0.051 0.056 18.924", "Si 4.016 4.013 18.906", "Ge 3.975 0.058 18.910", "Ge 0.005 4.015 18.923", "Si 2.000 0.059 20.286", "Si 5.947 4.013 20.283", "Ge 5.995 0.058 20.286", "Ge 2.041 4.010 20.281", "Ge 2.024 2.013 21.696", "Ge 5.955 5.977 21.666", "Ge 2.042 6.023 21.659", "Ge 5.956 2.060 21.693", "Ge 3.991 2.061 23.150", "Ge 0.037 6.012 23.053", "Ge 3.995 5.985 23.130", "Ge 0.022 2.006 23.110", "Si 0.037 0.000 24.505", "Si 4.021 4.031 24.542", "Ge 3.959 0.050 24.549", "Ge 0.011 4.054 24.533", "Si 1.979 0.061 25.926", "Si 5.954 4.032 25.921", "Ge 5.991 0.024 25.925", "Ge 2.065 4.047 25.952", "Ge 2.102 2.020 27.404", "Ge 5.975 5.966 27.355", "Ge 2.020 6.056 27.359", "Ge 6.005 2.067 27.340", "Ge 4.070 2.032 28.863", "Ge 0.033 6.004 28.784", "Ge 4.003 6.018 28.801", "Ge 0.065 2.056 28.809", "Ge 0.037 0.051 30.220", "Ge 4.012 4.047 30.249", "Ge 4.029 0.036 30.266", "Ge 0.056 4.042 30.238", "Ge 2.022 0.055 31.655", "Ge 6.003 4.036 31.663", "Ge 6.012 0.054 31.680", "Ge 2.031 4.030 31.673", "Ge 2.027 2.039 33.088", "Ge 6.009 6.008 33.106", "Ge 2.030 6.014 33.098", "Ge 6.001 2.049 33.091", "Ge 4.014 2.042 34.516", "Ge 0.054 6.009 34.535", "Ge 4.017 6.012 34.523", "Ge 0.048 2.044 34.523", "Ge 0.049 0.063 35.954", "Ge 4.013 4.025 35.946", "Ge 4.017 0.062 35.950", "Ge 0.051 4.024 35.956", "Ge 2.033 0.062 37.379", "Ge 5.997 4.024 37.377", "Ge 5.998 0.061 37.380", "Ge 2.034 4.024 37.381", "Ge 2.033 2.042 38.810", "Ge 5.997 6.009 38.804", "Ge 2.032 6.010 38.805", "Ge 5.997 2.043 38.808", "Ge 4.015 2.042 40.237", "Ge 0.047 6.009 40.231", "Ge 4.015 6.009 40.233", "Ge 0.048 2.042 40.234", "Ge 0.047 0.058 41.661", "Ge 4.014 4.026 41.662", "Ge 4.014 0.058 41.662", "Ge 0.047 4.026 41.661", "Ge 2.030 0.057 43.089", "Ge 5.998 4.026 43.089", "Ge 5.997 0.058 43.089", "Ge 2.030 4.026 43.089", "Ge 2.029 2.041 44.516", "Ge 5.997 6.008 44.517", "Ge 2.029 6.008 44.517", "Ge 5.997 2.041 44.516", "Ge 4.013 2.041 45.943", "Ge 0.046 6.008 45.945", "Ge 4.013 6.007 45.944", "Ge 0.046 2.040 45.944", "Ge 0.046 0.058 47.373", "Ge 4.013 4.024 47.373", "Ge 4.011 0.057 47.370", "Ge 0.045 4.024 47.370", "Ge 2.030 0.057 48.800", "Ge 5.997 4.023 48.800", "Ge 5.994 0.057 48.797", "Ge 2.027 4.024 48.797", "Ge 2.028 2.042 50.226", "Ge 5.995 6.008 50.226", "Ge 2.028 6.005 50.226", "Ge 5.995 2.039 50.226", "Ge 4.011 2.044 51.654", "Ge 0.044 6.011 51.654", "Ge 4.011 6.002 51.654", "Ge 0.044 2.036 51.654", "Ge 0.047 0.056 53.089", "Ge 4.014 4.023 53.089", "Ge 4.006 0.056 53.073", "Ge 0.039 4.023 53.073", "Ge 2.036 0.056 54.516", "Ge 6.003 4.022 54.516", "Ge 5.984 0.056 54.500", "Ge 2.018 4.023 54.500", "Ge 2.027 2.048 55.934", "Ge 5.993 6.015 55.934", "Ge 2.027 5.997 55.934", "Ge 5.993 2.030 55.934", "Cu 8.110 1.933 25.859"]}, "notes_on_the_results": {"warnings": ["At the interface r²SCAN puts Cu 0.51 eV lower in place of Ge, so the main values aren't those of its lowest site.", "Inside Si₀.₂₅Ge₀.₇₅, r²SCAN puts Cu 0.36 eV lower in place of Si, so the main value from there isn't counted from its lowest site.", "Inside Ge, r²SCAN puts Cu 0.71 eV lower in place of Ge, so the main value from there isn't counted from its lowest site."]}, "run_times": ["r²SCAN relaxation in our DFT code, 43 runs (160 to 161 atoms): 164 to 1,062 s each on 16 vCPUs (AMD EPYC).", "search of the dopant's sites with the learned potential PET-MAD (160 atoms): 445 s on 16 vCPUs (AMD EPYC).", "r²SCAN single point in our DFT code, 14 runs (2 to 161 atoms): 6 to 106 s each on 16 vCPUs (AMD EPYC).", "r²SCAN relaxation in our DFT code, 10 runs (161 to 321 atoms): 189 to 839 s each on 32 vCPUs (AMD EPYC, Intel Xeon).", "r²SCAN single point in our DFT code, 25 runs (160 to 161 atoms): 230 to 434 s each on 32 vCPUs (AMD EPYC).", "HSE06 single point in our DFT code, 12 runs (160 to 161 atoms): 149 to 249 s each on 32 vCPUs (AMD EPYC).", "HSE06 single point in our DFT code (2 atoms): 11 s on 16 vCPUs (AMD EPYC).", "r²SCAN single point in our DFT code, 4 runs (320 to 321 atoms): 284 to 410 s each on 60 vCPUs (Intel Xeon).", "r²SCAN band edges of a bulk crystal in our DFT code, 4 runs (2 to 8 atoms): 4 to 10 s each on 16 vCPUs (AMD EPYC).", "HSE06 band edges of a bulk crystal in our DFT code, 2 runs (2 to 8 atoms): 7 to 23 s each on 16 vCPUs (AMD EPYC)."]}